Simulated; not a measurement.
{"formula": "Mn2Si", "space_group": "Immm", "property": "magnetic moments under pressure", "method": {"name": "r²SCAN, from cells of slightly less and more volume with the shape and atoms relaxed, at 0 K", "program": "dft", "known_error": "In our tests of r²SCAN on three strongly magnetic metals, the net moment's fall with pressure was within 12% of the measured one in two of them, but three times too small in YFe₂, and in 29 crystals whose d ln m/d ln V was 1 or more, another meta-GGA found no magnetic order in half, and typically differed by a factor of two in the rest."}, "notes": ["r²SCAN can give V, Cr or Mn moments that are too large, or that the real metal lacks, and may then make it far too soft. In one test, on ten metals in which a third or more of the atoms were of those elements and had at least 1 μB, three bulk moduli were 24 to 43% below the measured ones, and the rest within 18%.", "The remaining notes are on the crystal's structure and ground state.", "r²SCAN can give a metal moments that are too large, or that the real one lacks, and can choose the wrong order.", "r²SCAN's large moments on Mn made several metals' volumes over 5% too large in our tests."], "caution": "The crystal's structure or ground state is in some doubt; see the notes after the results.", "values": {"log_moment_slope_with_log_volume": 1.41, "hydrostatic_bulk_modulus_GPa": 83.8}, "structure": {"cell": {"a": 2.789, "b": 3.578, "c": 7.626}, "sites": [["Mn", "4i", 0, 0, 0.3372], ["Si", "2a", 0, 0, 0]], "relaxed_in": "r²SCAN", "starting_structure": "a calculated one from the Alexandria database"}, "ground_state": {"method": "r²SCAN", "program": "dft", "energy_above_hull_meV_per_atom": 128, "magnetic_order": "antiferromagnetic"}, "notes_on_the_results": {"notes": ["With 2% less and more volume (steps of 0.02 in ln V), and the shape and atoms relaxed, in the same magnetic order, the pressure changes by +1.72 and −1.63 GPa, which is a bulk modulus of 83.8 GPa. Each 1% of volume changes a by 0.33%, b by 0.45% and c by 0.22%.", "The integral of the spin density's size, which is 2.22 μB per atom, changes by −2.93% when squeezed and by +2.73% when stretched, so d ln m/d ln V is 1.41.", "The remaining notes are on the crystal's structure and ground state.", "The crystal's relaxation began in space group C2/m with 6 atoms in the primitive cell, and ended within 0.03 Å of the higher symmetry of space group Immm.", "Another structure of this formula, one built by analogy with a form of Ni₂Si, in space group Pnma, lies 50 meV per atom below the crystal.", "In its magnetic order, a distortion strains the crystal by up to 1.8% and shifts atoms by up to 0.01 Å, which is averaged out in the structure that is given."]}, "run_times": {"this_property": ["r²SCAN relaxation in a fixed cell, 11 runs (12 atoms, 616 k-points, spin-polarised): from 28 s (1 step) to 57 s (3 steps) on 16 vCPUs (AMD EPYC), summing to 7.2 min."]}}